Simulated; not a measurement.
{"formula": "Sn3Sb4", "space_group": "R-3m", "property": "Mössbauer parameters", "of": {"nucleus": "121Sb"}, "method": {"name": "r²SCAN+rVV10", "program": "dft", "known_error": "In our tests its isomer shifts missed 16 measured ones by 0.5 mm/s on average, and its quadrupole couplings missed 83 measured ones of various elements, three of them Sb's, by 10% in the median."}, "notes": ["The parameters are for atoms at rest. Velocities are for the γ ray of 37.13 keV. The coupling is eQVzz, for the ground level's tabulated quadrupole moment Q of −543 mb (Stone, IAEA, INDC(NDS)-0833, 2021). A site's number counts its element's sites in the structure's order.", "The isomer shift is against InSb, from the density at the nucleus by a straight line that is fitted to the measured shifts of 16 sites. In our tests that line put InSb itself at +0.47 mm/s, and not at zero. How well it ranks similar crystals hasn't been tested.", "Spin–orbit coupling is left out, which can move the gradients at and beside Sn and Sb. In our tests it moved some heavy elements' by next to nothing, and Bi's in Bi₂Se₃ by over half."], "caution": "Some of these results are doubtful; see the notes after them.", "values": {"sites": {"Sb1": {"isomer_shift_mm_per_s": -0.75, "quadrupole_coupling_mm_per_s": -0.29, "Vzz_1e21_V_per_m2": 0.66, "asymmetry": 0, "Vzz_axis": "along c"}, "Sb2": {"isomer_shift_mm_per_s": -2.69, "quadrupole_coupling_mm_per_s": 1.51, "Vzz_1e21_V_per_m2": -3.44, "asymmetry": 0, "Vzz_axis": "along c"}, "Sb3": {"isomer_shift_mm_per_s": -0.64, "quadrupole_coupling_mm_per_s": -0.48, "Vzz_1e21_V_per_m2": 1.1, "asymmetry": 0, "Vzz_axis": "along c"}, "Sb4": {"isomer_shift_mm_per_s": -2.15, "quadrupole_coupling_mm_per_s": 1.56, "Vzz_1e21_V_per_m2": -3.55, "asymmetry": 0, "Vzz_axis": "along c"}}, "mean_isomer_shift_mm_per_s": -1.56}, "structure": {"cell": {"a": 4.355, "c": 74.679}, "sites": [["Sn", "6c", 0, 0, 0.1048], ["Sn", "6c", 0, 0, 0.32], ["Sn", "6c", 0, 0, 0.3925], ["Sb", "6c", 0, 0, 0.0347], ["Sb", "6c", 0, 0, 0.1805], ["Sb", "6c", 0, 0, 0.2499], ["Sb", "6c", 0, 0, 0.4651]], "relaxed_in": "r²SCAN+rVV10", "starting_structure": "a calculated one, made by putting other elements into a structure from the Materials Project or the Crystallography Open Database and relaxing it with the learned potential PET-OMat"}, "ground_state": {"method": "r²SCAN+rVV10", "program": "dft", "energy_above_hull_meV_per_atom": 19, "magnetic_order": "none"}, "notes_on_the_results": {"notes": ["At Sb1, a coarser mesh of k-points changes the quadrupole coupling by 0.04 mm/s.", "At Sb2, a coarser mesh of k-points changes the quadrupole coupling by 0.16 mm/s.", "At Sb3, a coarser mesh of k-points changes the quadrupole coupling by 0.08 mm/s.", "At Sb4, a coarser mesh of k-points changes the quadrupole coupling by 0.10 mm/s.", "By Löwdin's projections, Sb2's valence shell holds 1.78 s and 3.17 p electrons, of which the p orbital along the axis of Vzz holds 1.09 electrons, and the two across it 1.04 each on average; Sb3's valence shell holds 1.62 s and 3.41 p electrons, of which the p orbital along the axis of Vzz holds 1.14 electrons, and the two across it 1.14 each on average; Sb4's valence shell holds 1.73 s and 3.21 p electrons, of which the p orbital along the axis of Vzz holds 1.10 electrons, and the two across it 1.06 each on average. These counts move charge from anions to cations, so they compare only between sites with like neighbours, and to about 0.03 electron. In our tests an imbalance of under 0.2 electron followed the gradient poorly. In a few test crystals an s electron was worth about −19 mm/s of shift, and a p electron +1."]}, "run_times": {"this_property": ["r²SCAN+rVV10 single point with electric field gradients, 2 runs (14 atoms): 15 s (289 k-points) and 16 s (529 k-points) on 16 vCPUs (AMD EPYC).", "r²SCAN+rVV10 single point (14 atoms, 289 k-points): 21 s on 16 vCPUs (AMD EPYC).", "Together these used 14 vCPU-minutes."]}}